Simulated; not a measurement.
{"material": "amorphous Nb₀.₉Si₀.₁O₂.₄₅ on GaN", "family": "amorphous insulators on GaN and silicon carbide", "design": {"channel": "GaN", "host": "Nb", "guest": "Si", "share": 0.1, "nitrogen": 0}, "what": "one cell of amorphous Nb₀.₉Si₀.₁O₂.₄₅", "formula": "Nb26O71Si3", "method": "Quenched from the melt with the learned potential PET-MAD, which also gave the vibrations, and relaxed with its cell in r²SCAN (our DFT code). The gap with vibrations is from one snapshot, so its difference from the gap at rest is noisy. A gap is at Γ. It passes over one filled level for every 20 anions, and up to as many empty ones that are spread over fewer than ten atoms. The number of empty levels that are passed over is 0 in r²SCAN, 0 in HSE06, and in dielectric-dependent PBE0 0 at rest and 1 in the snapshot. So those four gaps may not all end on the same level. With no empty level passed over in each, and the same filled ones, the gaps would be 3.37, 4.40, 5.14 and 4.72 eV. Our DFT code is version 0.2.0, and VASP is version 6.6.1, in our patched build r10. PET-MAD gives forces in two ways, as the gradient of its energy and by a quicker direct prediction, which needn't agree with it. This cell was quenched with the gradient, and the glasses in the method's own check against measurements with the direct forces. The optical permittivity is from r²SCAN in VASP.", "check_against_measurements": {"summary": "Barriers for holes were compared with 18 photoemission values from three groups, mostly of simple oxides on GaN. A change of insulator within one group's values was 0.63 eV off, against 1.03 eV for predicting no change, but among the metal oxides alone it was hardly better than predicting no change. Barriers for electrons failed the same check (1.6 eV off, no better than no change), and oxynitrides, the interface's own dipole and the other properties are unchecked.", "properties": {"barrier for holes": {"bar": "missed, with an error in a change of 0.63 eV, where 0.5 was allowed and predicting no change gives 1.03", "least_change_taken_as_resolved": "0.65 eV"}}, "failed": {"barrier for electrons": "an error in a change of 1.63 eV, against a bar of 0.50 and 1.60 for predicting no change"}}, "known_limit": "Against 12 measured cases on GaN and SiC, ten of this method's conduction edges were within about 0.8 eV, as often high as low. MgO's was about 3 eV too low, and that of an oxide of Al and Ti 1.5 eV too high. So a change in the barrier for electrons between insulators was no better than predicting none.", "caveats": ["By our own rule, a cell is partly crystallised if its cations' strongest Bragg peak is over half a perfect crystal's. Glassy ones have 0.15 to 0.4 of it, and some lie between.", "The hybrid's gaps of these glasses can miss those of real films by about 2 eV either way. Silica's is 9.9 eV against a measured 8.9 (Afanas'ev and Stesmans, 2000), and MgO's barriers on GaN are 2.3 eV for holes and 0.1 for electrons, against a measured 1.2 and 2.8 (Supardan and colleagues, 2019)."], "quench_ps": 13.8, "partly_crystallised": false, "density_g_cm3": 3.767, "optical_permittivity_zz": 4.047, "gap_ev": {"r2scan": 3.37, "hse06": 4.404, "dielectric_dependent_pbe0": 5.141, "dielectric_dependent_pbe0_with_vibrations": 4.955}, "cations": {"Nb": {"anions_around": 5.269, "median_bond_angstrom": 1.927}, "Si": {"anions_around": 4.0, "median_bond_angstrom": 1.63}}, "largest_force_left_ev_angstrom": 0.063, "structure_from_learned_potential": {"lattice_angstrom": [[11.726, 0.0, 0.0], [0.0, 11.726, 0.0], [0.0, 0.0, 11.726]], "sites_fractional": [["Nb", 0.4809, 0.1308, 0.6567], ["O", 0.028, 0.6248, 0.3996], ["O", 0.4619, 0.502, 0.5321], ["O", 0.4339, 0.8453, 0.9755], ["Nb", 0.5209, 0.5429, 0.0785], ["Nb", 0.1333, 0.626, 0.2865], ["Si", 0.2031, 0.1737, 0.2902], ["Nb", 0.2394, 0.2393, 0.5702], ["O", 0.7546, 0.8289, 0.1068], ["O", 0.108, 0.4967, 0.1883], ["O", 0.7936, 0.171, 0.1248], ["Nb", 0.7163, 0.5134, 0.3039], ["O", 0.8636, 0.1757, 0.8572], ["O", 0.6187, 0.5147, 0.6952], ["O", 0.5657, 0.7798, 0.7118], ["Si", 0.965, 0.4347, 0.714], ["Nb", 0.9177, 0.8204, 0.1291], ["O", 0.4663, 0.9714, 0.64], ["Nb", 0.4023, 0.8186, 0.6686], ["O", 0.0299, 0.9396, 0.1257], ["O", 0.9287, 0.821, 0.9515], ["O", 0.3965, 0.716, 0.5551], ["O", 0.1812, 0.0371, 0.2781], ["O", 0.4702, 0.0896, 0.8515], ["O", 0.0805, 0.1257, 0.8318], ["Nb", 0.8152, 0.7819, 0.4211], ["O", 0.6295, 0.1281, 0.5864], ["O", 0.8626, 0.0792, 0.6181], ["Nb", 0.745, 0.207, 0.2718], ["Nb", 0.4478, 0.2936, 0.1663], ["Nb", 0.221, 0.4314, 0.8202], ["O", 0.3494, 0.742, 0.8002], ["O", 0.1834, 0.6721, 0.5667], ["O", 0.3038, 0.1323, 0.7018], ["Nb", 0.2951, 0.7079, 0.9496], ["Nb", 0.1934, 0.0252, 0.7558], ["O", 0.5852, 0.2615, 0.2275], ["Nb", 0.618, 0.5614, 0.532], ["O", 0.5813, 0.5582, 0.9302], ["O", 0.994, 0.6934, 0.1607], ["Nb", 0.7081, 0.5273, 0.8229], ["O", 0.7475, 0.6856, 0.826], ["O", 0.0516, 0.445, 0.8181], ["O", 0.7273, 0.4664, 0.4813], ["O", 0.757, 0.4035, 0.9191], ["O", 0.7834, 0.3623, 0.2881], ["Nb", 0.603, 0.8418, 0.0528], ["O", 0.0276, 0.9406, 0.7479], ["O", 0.1896, 0.323, 0.7011], ["O", 0.1808, 0.2051, 0.4218], ["O", 0.271, 0.9922, 0.8884], ["O", 0.0142, 0.4973, 0.5984], ["Nb", 0.4883, 0.2566, 0.8994], ["O", 0.5564, 0.7062, 0.1205], ["O", 0.6446, 0.2151, 0.9484], ["Nb", 0.9711, 0.1518, 0.7136], ["Nb", 0.4099, 0.0056, 0.987], ["O", 0.2007, 0.8035, 0.0338], ["O", 0.1886, 0.7825, 0.2647], ["O", 0.3291, 0.2204, 0.2523], ["O", 0.5294, 0.2634, 0.7434], ["O", 0.3999, 0.2061, 0.5385], ["O", 0.3078, 0.9902, 0.1107], ["O", 0.5481, 0.9856, 0.0903], ["O", 0.3747, 0.6152, 0.0506], ["O", 0.9325, 0.7792, 0.5239], ["Nb", 0.0793, 0.3607, 0.1039], ["O", 0.9428, 0.3031, 0.6763], ["Nb", 0.1812, 0.9123, 0.171], ["Nb", 0.7967, 0.2545, 0.9722], ["O", 0.2856, 0.5213, 0.6978], ["Nb", 0.3115, 0.5439, 0.5391], ["O", 0.6548, 0.1013, 0.3562], ["Nb", 0.0348, 0.6529, 0.5726], ["O", 0.7414, 0.9184, 0.468], ["O", 0.4143, 0.1811, 0.037], ["O", 0.8811, 0.8516, 0.291], ["Si", 0.6775, 0.8014, 0.7846], ["O", 0.6963, 0.7006, 0.5151], ["O", 0.2102, 0.5855, 0.899], ["O", 0.9354, 0.3359, 0.0481], ["O", 0.6484, 0.8685, 0.901], ["O", 0.5086, 0.3737, 0.0213], ["O", 0.4314, 0.4483, 0.1962], ["O", 0.5811, 0.5661, 0.3625], ["O", 0.8457, 0.4966, 0.739], ["O", 0.9973, 0.6997, 0.7281], ["O", 0.8479, 0.1655, 0.3955], ["Nb", 0.7493, 0.0754, 0.4928], ["O", 0.666, 0.5124, 0.1516], ["O", 0.2533, 0.9007, 0.6688], ["Nb", 0.931, 0.829, 0.7948], ["O", 0.1133, 0.2395, 0.2048], ["O", 0.8047, 0.643, 0.323], ["O", 0.1779, 0.3634, 0.9878], ["O", 0.2575, 0.396, 0.5132], ["O", 0.2544, 0.5802, 0.3732], ["O", 0.3567, 0.3518, 0.8606], ["O", 0.1057, 0.128, 0.6184], ["O", 0.787, 0.8699, 0.7305]]}, "structure_after_r2scan": {"lattice_angstrom": [[11.974, 0.193, -0.148], [0.193, 11.588, 0.199], [-0.148, 0.199, 11.558]], "sites_fractional": [["Nb", 0.4765, 0.1215, 0.6696], ["O", 0.0174, 0.613, 0.3882], ["O", 0.4596, 0.5161, 0.5195], ["O", 0.4337, 0.8372, 0.9841], ["Nb", 0.5345, 0.5263, 0.0834], ["Nb", 0.1201, 0.6223, 0.2755], ["Si", 0.2097, 0.1694, 0.2926], ["Nb", 0.2395, 0.2421, 0.5759], ["O", 0.7588, 0.8362, 0.0795], ["O", 0.1004, 0.4969, 0.1733], ["O", 0.795, 0.191, 0.1298], ["Nb", 0.7316, 0.5173, 0.3089], ["O", 0.8644, 0.1502, 0.8662], ["O", 0.6266, 0.519, 0.6841], ["O", 0.5619, 0.7725, 0.6943], ["Si", 0.9678, 0.4496, 0.7294], ["Nb", 0.9153, 0.8322, 0.1165], ["O", 0.442, 0.9654, 0.6359], ["Nb", 0.3962, 0.8121, 0.6678], ["O", 0.0302, 0.9461, 0.1144], ["O", 0.9302, 0.8251, 0.937], ["O", 0.3772, 0.7206, 0.5469], ["O", 0.1826, 0.0333, 0.2791], ["O", 0.4654, 0.0879, 0.8492], ["O", 0.0837, 0.1174, 0.8496], ["Nb", 0.7968, 0.8037, 0.4045], ["O", 0.6238, 0.0832, 0.6204], ["O", 0.8626, 0.1047, 0.619], ["Nb", 0.757, 0.2227, 0.2871], ["Nb", 0.4589, 0.2734, 0.176], ["Nb", 0.2307, 0.437, 0.8222], ["O", 0.3615, 0.735, 0.8068], ["O", 0.1695, 0.6687, 0.5524], ["O", 0.3, 0.1265, 0.7052], ["Nb", 0.3097, 0.7065, 0.9614], ["Nb", 0.1898, 0.0225, 0.7529], ["O", 0.593, 0.2182, 0.2363], ["Nb", 0.6125, 0.574, 0.5184], ["O", 0.578, 0.5407, 0.9272], ["O", 0.9876, 0.6995, 0.1537], ["Nb", 0.7041, 0.5279, 0.8214], ["O", 0.7299, 0.6885, 0.8371], ["O", 0.0656, 0.4715, 0.8205], ["O", 0.7357, 0.4833, 0.4821], ["O", 0.7529, 0.3945, 0.9154], ["O", 0.8179, 0.3668, 0.3034], ["Nb", 0.6051, 0.8356, 0.038], ["O", 0.0133, 0.9555, 0.7378], ["O", 0.1937, 0.3276, 0.7077], ["O", 0.1881, 0.1989, 0.4256], ["O", 0.2742, 0.9875, 0.8908], ["O", 0.9999, 0.5003, 0.5999], ["Nb", 0.496, 0.251, 0.9002], ["O", 0.5825, 0.6903, 0.1065], ["O", 0.6491, 0.2014, 0.9444], ["Nb", 0.9727, 0.1543, 0.7373], ["Nb", 0.4025, 0.0019, 0.9954], ["O", 0.2101, 0.7976, 0.0449], ["O", 0.1697, 0.7841, 0.2736], ["O", 0.3351, 0.2071, 0.2565], ["O", 0.5299, 0.2619, 0.7422], ["O", 0.3985, 0.2085, 0.5492], ["O", 0.3094, 0.9831, 0.1187], ["O", 0.5491, 0.9734, 0.0919], ["O", 0.3908, 0.6104, 0.0669], ["O", 0.9153, 0.7817, 0.5065], ["Nb", 0.0823, 0.3572, 0.0913], ["O", 0.95, 0.3124, 0.7141], ["Nb", 0.1757, 0.9108, 0.1721], ["Nb", 0.797, 0.2455, 0.9726], ["O", 0.2887, 0.5265, 0.6928], ["Nb", 0.3084, 0.5491, 0.5315], ["O", 0.6798, 0.2209, 0.442], ["Nb", 0.0239, 0.6537, 0.5581], ["O", 0.722, 0.9397, 0.4492], ["O", 0.421, 0.1714, 0.0396], ["O", 0.8681, 0.8668, 0.2741], ["Si", 0.6672, 0.8037, 0.7737], ["O", 0.6773, 0.716, 0.4925], ["O", 0.2297, 0.5845, 0.9088], ["O", 0.946, 0.3257, 0.0277], ["O", 0.627, 0.8804, 0.8799], ["O", 0.5189, 0.357, 0.0319], ["O", 0.4523, 0.4286, 0.2078], ["O", 0.5876, 0.5645, 0.3481], ["O", 0.8502, 0.5122, 0.7564], ["O", 0.9944, 0.7097, 0.7144], ["O", 0.8402, 0.1104, 0.3651], ["Nb", 0.7436, 0.0891, 0.5156], ["O", 0.6763, 0.4838, 0.1576], ["O", 0.2401, 0.8917, 0.6782], ["Nb", 0.9243, 0.8364, 0.7794], ["O", 0.121, 0.2417, 0.2052], ["O", 0.7946, 0.6597, 0.309], ["O", 0.1862, 0.3535, 0.983], ["O", 0.2589, 0.3974, 0.5141], ["O", 0.2436, 0.576, 0.3632], ["O", 0.3683, 0.3576, 0.8652], ["O", 0.1042, 0.1369, 0.6311], ["O", 0.7758, 0.8656, 0.7156]]}, "run_times": ["r²SCAN and HSE06 on the channel's crystal in our DFT code (4 atoms): 11 s on 16 vCPUs (Intel Xeon).", "melt and quench of the insulator on the channel with PET-MAD, 10 runs (284 atoms): 726 to 4,429 s each on 16 vCPUs (AMD EPYC, Intel Xeon).", "r²SCAN relaxation of the stack in our DFT code, 10 runs (374 atoms): 495 to 721 s each on 16 vCPUs (AMD EPYC).", "melt, quench and vibrations of the glass with PET-MAD, on its energy's gradient, 6 runs (100 atoms): 3,051 to 4,441 s each on 4 vCPUs (AMD EPYC).", "r²SCAN relaxation of the glass in our DFT code, 6 runs (100 atoms): 142 to 610 s each on 16 vCPUs (AMD EPYC, Intel Xeon).", "levels of the glass in our DFT code, once with HSE06 and twice with dielectric-dependent PBE0, 6 runs (100 atoms): 265 to 625 s each on 16 vCPUs (AMD EPYC, Intel Xeon)."]}